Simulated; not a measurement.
{"formula": "C10H10BCl2F4Mo", "space_group": "Pmmn", "property": "Bader charges", "method": {"name": "r²SCAN+rVV10, with Bader's analysis of the density", "program": "our DFT code", "known_error": "In our tests on over 100 crystals, our DFT code's and VASP's mean charges of an element differed by 0.01 e in the median, and by about 0.3 e at most, in perchlorates, where our DFT code's match a calculation with all the electrons."}, "notes": ["A Bader charge is not an oxidation state: in a salt it's usually smaller, and in an alloy it also counts how the atoms share the space.", "Our own script averages the atoms' charges, and gives any maximum of the density on a bond between two like atoms of a non-metal or metalloid to those atoms.", "The remaining notes are on the crystal's structure and ground state.", "Without a U, the gap in r²SCAN+rVV10 of a compound with moments on an open d shell can be several times too narrow.", "r²SCAN+rVV10 can choose the wrong magnetic order, or give one to a crystal that really has none."], "caution": "The crystal's structure or ground state is in some doubt; see the notes after the results.", "values": {"mean_charges_e": {"Mo": 1.7, "B": 2.52, "C": -0.13, "H": 0.16, "Cl": -0.55, "F": -0.87}, "mean_basin_volumes_Å3": {"Mo": 12.3, "B": 1.0, "C": 9.9, "H": 5.1, "Cl": 30.6, "F": 15.6}}, "structure": {"origin_choice": 2, "cell": {"a": 8.927, "b": 9.459, "c": 6.846}, "sites": [["Mo", "2a", 0.25, 0.25, 0.1931], ["B", "2b", 0.25, 0.75, 0.6132], ["C", "4e", 0.25, 0.0062, 0.1513], ["C", "8g", 0.1212, 0.04, 0.2644], ["C", "8g", 0.17, 0.0974, 0.4432], ["H", "4e", 0.25, 0.5374, 0.0054], ["H", "8g", 0.0061, 0.031, 0.2183], ["H", "8g", 0.099, 0.1346, 0.5596], ["Cl", "4f", 0.0647, 0.25, 0.9385], ["F", "4e", 0.25, 0.6283, 0.7311], ["F", "4f", 0.6218, 0.25, 0.5047]], "relaxed_in": "r²SCAN+rVV10", "starting_structure": "a measured one from the Crystallography Open Database"}, "ground_state": {"method": "r²SCAN+rVV10", "program": "our DFT code", "energy_above_hull_meV_per_atom": 113, "magnetic_order": "antiferromagnetic", "kind_of_order_is_decided_in_this_method": false}, "notes_on_the_results": {"notes": ["The remaining notes are on the crystal's structure and ground state.", "Its volume ends 5% smaller than in the measured structure from which it began. The calculation leaves out thermal and zero-point expansion.", "The magnetic order is undecided, since the lowest states are too close to rank with confidence.", "The gap depends on the order: in r²SCAN+rVV10 and on the same k-points, another state, with a net moment of 1.0 μB per formula unit, has a gap that is 0.13 eV narrower."]}, "run_times": {"this_property": ["Our DFT code, r²SCAN+rVV10 single point with Bader charges (56 atoms, 72 k-points, spin-polarised): 1.8 min on 16 vCPUs (AMD EPYC)."]}}